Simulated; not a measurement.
{"formula": "Mn2PtS6", "space_group": "C2/m", "property": "lattice thermal conductivity", "of": {"temperature_K": 300}, "method": {"name": "the phonons' Boltzmann equation with three-phonon, four-phonon and isotope scattering but none by spins, and wave-like tunnelling between branches, on forces from r²SCAN+rVV10", "program": "The DFT code, phono3py 4.13 and FourPhonon 1.3, with our own scripts for the force constants", "known_error": "In our test of r²SCAN+rVV10 near 300 K on 14 crystals of layers or chains, and none of molecules, it was typically a factor of 1.4 from the measured value, and mostly too high. None of those was a metal or a magnet, or held hydrogen."}, "notes": ["The conductivity is a mean over directions, for the perfect lattice as it is at 0 K, whether or not that survives to this temperature.", "The force constants were fitted to the forces in 78 randomly displaced supercells, with Born charges found by perturbation theory with PBEsol+U, on the crystal as relaxed in that, with a U of 3.9 eV on Mn.", "Across weak bonds the value is the least sure: in three layered crystals, other random supercells moved it by 11 to 24%, and the ratio of the best direction to the worst by up to 37%.", "The forces are those of the antiferromagnetic state that was calculated, at 0 K. Heat that the spins carry is left out, and so is their scattering of phonons. That scattering would lower the lattice's part, above all where the spins are disordered. In our test at 300 K, MnF₂, MnO and MnTe, and NiO and Fe₂O₃ with a U, came out at 0.7 to 1.4 times their measured conductivities, but Cr₂O₃ at 3.4 times.", "The strongest bonds set the cubic forces' share, which says little of a loosely held atom.", "The carriers' medians are weighted by the heat that each mode carries, and that of the free path needn't be the product of the other two. These medians follow whichever modes still carry the heat, so more scattering can raise them.", "The carriers' speed along a direction is only its part that way, and the figures that name no direction are of the mean.", "Branches are counted from the lowest at each wavevector.", "The phonons' mesh has 918 wavevectors, and a listed mode's share of the heat is that of all its equivalent wavevectors together. The modes nearest Γ also stand for the longer waves that the mesh misses, so their shares, and those of the lowest frequencies, depend on the mesh.", "The grains' walls are taken to scatter every phonon. The values by axis within one grain include tunnelling.", "The crystal is taken as perfectly ordered, and any mixing of its elements on one kind of site, as in a solid solution, would usually lower the conductivity, and greatly if their masses differ widely.", "An element's sites are numbered in the order in which the structure lists them.", "The heat capacity and the diffusivity too are the vibrations' alone.", "Wavevectors q are in the reciprocal axes of the conventional cell.", "The values leave out spin–orbit coupling.", "The remaining notes are on the crystal's structure and ground state.", "Without a U, the gap in r²SCAN+rVV10 of a compound with moments on an open d shell can be several times too narrow.", "r²SCAN+rVV10 can choose the wrong magnetic order, or give one to a crystal that really has none."], "structure": {"cell": {"a": 15.04, "b": 3.42, "c": 6.907, "beta": 104.62}, "sites": [["Mn", "4i", 0.3313, 0, 0.6645], ["Pt", "2a", 0, 0, 0], ["S", "4i", 0.1639, 0, 0.0993], ["S", "4i", 0.1709, 0, 0.5698], ["S", "4i", 0.4925, 0, 0.7578]], "relaxed_in": "r²SCAN+rVV10", "starting_structure": "a calculated one from the Alexandria database"}, "values": {"conductivity_W_per_m_K": 35, "conductivity_by_axis_W_per_m_K": {"a": 16, "b": 68, "c": 12}, "principal_conductivities_W_per_m_K": [2.3, 34, 68], "isotopically_pure_conductivity_W_per_m_K": 35, "conductivity_in_100_nm_grains_W_per_m_K": 16, "conductivity_by_axis_within_one_100_nm_grain_W_per_m_K": {"a": 6.4, "b": 32, "c": 5.0}, "frequency_below_which_heat_is_carried_in_100_nm_grains_cm-1": {"50%": 92, "90%": 162}, "percent_of_heat_by_the_lowest_three_branches_in_100_nm_grains": 52, "lattice_thermal_diffusivity_mm2_per_s": 18, "isochoric_heat_capacity_MJ_per_m3_K": 1.91, "heat_carriers": {"median_free_path_nm": 120, "median_speed_km_per_s": 2.7, "median_lifetime_ps": 41, "percent_of_heat_capacity_that_carries_half_the_heat": 3.7}, "heat_carriers_along_the_best_direction": {"median_speed_km_per_s": 2.5, "median_lifetime_ps": 39, "percent_of_heat_capacity_that_carries_half_the_heat": 3.5}, "heat_carriers_along_the_worst_direction": {"median_speed_km_per_s": 1.5, "median_lifetime_ps": 68, "percent_of_heat_capacity_that_carries_half_the_heat": 0.19}, "frequency_below_which_heat_is_carried_cm-1": {"50%": 74, "90%": 139}, "percent_of_heat_by_frequency_cm-1": {"0 to 20": 4, "20 to 40": 17, "40 to 60": 14, "60 to 80": 20, "80 to 100": 15, "100 to 120": 12, "120 to 140": 8, "140 to 160": 4, "160 to 180": 2, "over 180": 3}, "percent_of_heat_by_branch": {"1": 14, "2": 23, "3": 27, "4": 13, "5": 8, "6": 5, "7 to 27": 9}, "modes_that_carry_the_most_heat": [{"branch": 3, "at": "q = (0, 0, 1/9)", "equivalent_wavevectors": 2, "frequency_cm-1": 23, "speed_km_per_s": 5.2, "lifetime_ps": 230, "percent_of_heat": 1.6}, {"branch": 3, "at": "q = (0, 1/17, 1/9)", "equivalent_wavevectors": 4, "frequency_cm-1": 39, "speed_km_per_s": 5.2, "lifetime_ps": 100, "percent_of_heat": 1.4}, {"branch": 3, "at": "q = (1/3, 1/17, −1/9)", "equivalent_wavevectors": 4, "frequency_cm-1": 36, "speed_km_per_s": 5.0, "lifetime_ps": 100, "percent_of_heat": 1.4}, {"branch": 3, "at": "q = (1/3, 1/17, 0)", "equivalent_wavevectors": 4, "frequency_cm-1": 46, "speed_km_per_s": 5.0, "lifetime_ps": 84, "percent_of_heat": 1.2}, {"branch": 3, "at": "q = (1/3, 0, 0)", "equivalent_wavevectors": 2, "frequency_cm-1": 34, "speed_km_per_s": 5.1, "lifetime_ps": 110, "percent_of_heat": 1.1}, {"branch": 2, "at": "q = (1/3, 0, −1/9)", "equivalent_wavevectors": 2, "frequency_cm-1": 14, "speed_km_per_s": 3.5, "lifetime_ps": 230, "percent_of_heat": 1.0}, {"branch": 3, "at": "q = (0, 1/17, 0)", "equivalent_wavevectors": 2, "frequency_cm-1": 32, "speed_km_per_s": 5.4, "lifetime_ps": 100, "percent_of_heat": 0.9}, {"branch": 2, "at": "q = (1/3, 0, 0)", "equivalent_wavevectors": 2, "frequency_cm-1": 22, "speed_km_per_s": 3.1, "lifetime_ps": 230, "percent_of_heat": 0.9}], "heat_capacity_weighted_anharmonic_linewidth_percent_of_frequency": 0.29, "cubic_forces_at_classical_thermal_displacements_percent_of_harmonic": 16, "four_phonon_percent_of_heat_carrying_phonons_scattering": 6, "tunnelling_percent_of_conductivity": 0}, "ground_state": {"method": "r²SCAN+rVV10", "program": "dft", "energy_above_hull_meV_per_atom": 20, "magnetic_order": "antiferromagnetic"}, "notes_on_the_results": {"notes": ["The direction of the lowest principal value lies 34° from c.", "The conductivity would be 9% higher without four-phonon scattering, and 12% lower in the relaxation-time approximation.", "Our own correction for the longest sound waves, which phono3py's mesh samples poorly, gives 6% of the conductivity.", "By the fitted force constants, the lowest optical mode at Γ is 90 cm⁻¹, moving the atoms mostly along c, with 38% of its kinetic energy on Pt, 37% on S (20% on S2) and 25% on Mn; and the lowest mode of the waves that double the cell, at q = (1, 0, 1/2), is 23 cm⁻¹, with 40% of its kinetic energy on Pt, 38% on S (13% on S1 and 13% on S3) and 22% on Mn. Under 40 cm⁻¹ the fit can be off by tens of cm⁻¹, and can hide a weak instability. A mode can be low because its atoms are heavy, so these shares needn't show which atom is held most loosely.", "A separate calculation of its harmonic spectrum, by frozen waves, found no imaginary mode at its own wavevectors."]}, "run_times": {"this_property": ["Drawing of randomly displaced supercells: 1 s on 4 vCPUs (AMD EPYC).", "r²SCAN+rVV10 single point, 82 runs (spin-polarised): from 14 s (54 atoms, 5 k-points) to 2.3 min (90 atoms, 6 k-points) on 16 vCPUs, summing to 60 min.", "PBEsol+U single point, 12 runs (18 atoms, spin-polarised): from 10 s (24 k-points, light settings) to 27 s (40 k-points) on 4 vCPUs (AMD EPYC), summing to 3.9 min.", "PBEsol+U single point (18 atoms, 192 k-points, spin-polarised): 25 s on 16 vCPUs (AMD EPYC).", "PBEsol+U search for the lowest filling of the orbitals, 2 runs (18 atoms, 10 k-points, spin-polarised, light settings): 7 to 8 s each on 4 vCPUs (AMD EPYC).", "PBEsol+U relaxation, 2 runs (18 atoms, spin-polarised): 20 s (144 k-points, 2 steps) and 31 s (60 k-points, 8 steps) on 16 vCPUs (AMD EPYC).", "PBEsol+U single point with band energies, 3 runs (18 atoms, 144 k-points, spin-polarised): from 18 s (bands at 15 k-points) to 38 s (bands at 147 k-points) on 16 vCPUs (AMD EPYC), summing to 81 s.", "PBEsol+U DFPT permittivity and Born charges with their ground state (18 atoms, 144 k-points, 300-point k-mesh for the density and further k-points of its own for the field's response, spin-polarised): 5.6 min on 32 vCPUs (AMD EPYC).", "phono3py and FourPhonon, phonon Boltzmann transport with three-phonon scattering and randomly sampled four-phonon processes, after a fit of force constants to given forces (9 atoms, 918 three-phonon q-points): 4.8 min on 16 vCPUs (AMD EPYC).", "Together these used 21 vCPU-hours."]}}